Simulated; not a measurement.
{"formula": "Sc5AuIn4", "space_group": "P4/mmm", "property": "relaxed structure and formation energy", "method": {"name": "r²SCAN", "program": "our DFT code", "known_error": "On alloys and other crystals with few anions or none in our tests, it missed measured formation enthalpies by 0.05 eV per atom and volumes by 1.5% on average. Its competing phases and elements may have used any of our builds. Put on one zero, their energies agreed within 0.13 meV per atom in nine of ten, but about one magnetic run in fifty ended in another state."}, "notes": ["A learned potential took the relaxation's first steps, and DFT finished it. No distortion of lower symmetry was looked for, except any that an order of spins or orbitals brings, so the crystal may be unstable against one.", "The values with spin–orbit coupling rest on a further run, with no atom moved and the spins started along c. All the others leave it out. In our tests on six compounds, our DFT code and VASP differed by 0.01 eV per atom on average in the coupling's effect on the formation energy.", "The hull is built from a list of measured and predicted phases of these elements, in the same method. Most of those were relaxed by a learned potential and then loosely by DFT, which in a few left the potential's cell as it was.", "In our tests the cohesive energies of 22 transition metals missed by 0.4 eV per atom on average, and a compound carries its elements' errors in proportion.", "The states at the Fermi level are averaged over about 0.1 eV.", "A label such as Sc1 counts that element's sites, in the structure's order.", "The formation energy is relative to hcp Sc (ferromagnetic in r²SCAN, unlike the real metal; the moments lower that metal by about 40 meV per Sc atom), fcc Au and tetragonal In.", "Our list of phases has no other structure of this formula, so none was compared.", "r²SCAN can give a metal moments that are too large, or that the real one lacks, and can choose the wrong order."], "caution": "Some of these results are doubtful; see the notes after them.", "values": {"formation_energy_eV_per_atom": -0.599, "energy_above_hull_meV_per_atom": 23, "cohesive_energy_eV_per_atom": 3.92, "band_gap_eV": 0.0, "states_at_fermi_level_per_eV_per_atom": 0.65, "unenhanced_sommerfeld_coefficient_mJ_per_K2_per_mol_of_atoms": 1.53, "density_g_per_cm3": 6.7, "volume_Å3_per_atom": 21.84, "magnetic_order": "antiferromagnetic", "kind_of_order_is_decided_in_this_method": false, "net_moment_μB_per_formula_unit": 0.0, "formation_energy_with_spin_orbit_eV_per_atom": -0.61, "band_gap_with_spin_orbit_eV": 0.0, "states_at_fermi_level_with_spin_orbit_per_eV_per_atom": 0.65, "dimensions_of_bonding": 3, "is_polar": false, "nearest_neighbours_Å": {"Sc–Au": 2.9, "Sc–In": 3.13}, "neighbours": {"Sc1": "8 In at 3.14 Å and 4 Sc at 3.27 Å [cuboctahedron]", "Sc2": "8 In (4 at 3.13 and 4 at 3.14 Å) and 4 Sc at 3.27 Å [cuboctahedron]", "Sc3": "4 Au at 2.90 Å, 4 In at 3.13 Å and 5 Sc (4 at 3.27 and 1 at 3.51 Å)", "Au": "8 Sc at 2.90 Å and 4 Au at 3.27 Å [distorted cuboctahedron]", "In1": "8 Sc at 3.14 Å and 4 In at 3.27 Å [cuboctahedron]", "In2": "8 Sc at 3.13 Å and 4 In at 3.27 Å [cuboctahedron]"}, "shortest_distances_of_other_pairs_Å": {"Au–In": 3.86}, "lowest_mixture_of_other_formulas": [{"formula": "ScIn", "space_group": "P4/mmm", "share_of_atoms": 0.533, "formation_energy_eV_per_atom": -0.556, "structure_is_from": "the Materials Project"}, {"formula": "Sc5Au2In4", "space_group": "Pbam", "share_of_atoms": 0.367, "formation_energy_eV_per_atom": -0.695, "structure_is_by_analogy": true}, {"formula": "Sc2Au", "space_group": "Pnma", "share_of_atoms": 0.1, "formation_energy_eV_per_atom": -0.715, "structure_is_from": "the Materials Project"}], "energy_above_that_mixture_meV_per_atom": 23}, "structure": {"cell": {"a": 3.268, "c": 20.447}, "sites": [["Sc", "1a", 0, 0, 0], ["Sc", "2g", 0, 0, 0.208], ["Sc", "2g", 0, 0, 0.4143], ["Au", "1d", 0.5, 0.5, 0.5], ["In", "2h", 0.5, 0.5, 0.1041], ["In", "2h", 0.5, 0.5, 0.3112]], "relaxed_in": "r²SCAN", "before_relaxation": {"source": "a calculated one from the Alexandria database", "space_group": "P4/mmm", "cell": {"a": 3.357, "c": 19.586}, "sites": [["Sc", "1a", 0, 0, 0], ["Sc", "2g", 0, 0, 0.2065], ["Sc", "2g", 0, 0, 0.4131], ["Au", "1d", 0.5, 0.5, 0.5], ["In", "2h", 0.5, 0.5, 0.1035], ["In", "2h", 0.5, 0.5, 0.3101]]}}, "notes_on_the_results": {"notes": ["The relaxed crystal is itself among the listed phases, one from Alexandria.", "The magnetic order is undecided, since the lowest states are too close to rank with confidence."]}, "run_times": {"relaxation_and_ground_state": ["The learned potential PET-MAD, first guess at the structure, which DFT may not use (10 atoms): 13 s on 4 vCPUs (Intel Xeon).", "Our DFT code, r²SCAN single point, 14 runs (10 atoms): from 13 s (196 k-points, light settings) to 2.7 min (196 k-points, spin-polarised, light settings) on 4 vCPUs (AMD EPYC), summing to 13 min.", "Our DFT code, r²SCAN single point, 23 runs (spin-polarised): from 14 s (20 atoms, 98 k-points, light settings) to 75 s (20 atoms, 144 k-points, light settings) on 16 vCPUs (AMD EPYC), summing to 9.3 min.", "Our DFT code, r²SCAN relaxation, 2 runs (10 atoms, spin-polarised): 20 s (196 k-points, 6 steps) and 28 s (484 k-points, 5 steps) on 16 vCPUs (AMD EPYC).", "Our DFT code, r²SCAN single point with band energies (20 atoms, 242 k-points, bands at 88 k-points, spin-polarised): 59 s on 16 vCPUs (AMD EPYC).", "Our DFT code, r²SCAN single point with density of states (20 atoms, 81 k-points, 648-point k-mesh for the density of states, spin-polarised): 47 s on 16 vCPUs (AMD EPYC).", "Our DFT code, r²SCAN+SOC single point with density of states (20 atoms, 81 k-points, 648-point k-mesh for the density of states): 2.2 min on 16 vCPUs (AMD EPYC).", "Together these used 4.6 vCPU-hours."]}}